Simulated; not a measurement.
{"step": "CH3CH* → CH2CH* + H*", "face": "ZrSi₂(021)", "about": "Part of a network of reactions for the thermal atomic layer deposition of ZrSi2 on itself. The slab was cut from the crystal at rev-vdW-DF2's lattice (a = 3.698, b = 14.789, c = 3.674 Å), and is 8.9 Å thick, with its lowest 56% of atoms held and Si outermost. In rev-vdW-DF2 it had the lowest surface energy, by only 2.8%, of 36 endings of 9 low-index faces that aren't polar, each in its smallest cell, at chemical potentials midway between those of the film's equilibria with its two neighbouring solids. In rev-vdW-DF2's tests of this slab with Cl, CO and an adatom, a finer k-mesh than the energies' moved an energy of adsorption by up to 0.02 eV (1.3%), a wider cell (where the site was the same) by 0.03 eV (2.3%), and more held layers by 0.10 eV (7.1%), where the percentages are of those energies' mean size. By rev-vdW-DF2's static energies this ending would take up more Si even at the film's Si-poor limit, so a lone fragment here binds to a face that would probably be partly covered.", "method": "Plane-wave PAW DFT in our DFT code. rev-vdW-DF2 made the structures and vibrations, from starts that learned potentials proposed, and r²SCAN+rVV10, optB88-vdW and RPBE are single points on those structures. optB88-vdW is close kin to rev-vdW-DF2, so their agreement shows little, and RPBE has no dispersion, so it binds large fragments too weakly. A star marks what is adsorbed. Each fragment is alone in its cell on a clean face, where a film that grows is crowded and rough. Energies are electronic, with no zero-point energy unless they say so. The slab is Zr18Si36, with its lowest 30 atoms held, in a cell of 0.92 nm² by 25 Å, with a dipole correction. Its k-mesh is 2×2 shifted for structures and 3×3 for energies, which are extrapolated from a Gaussian smearing of 0.2 eV. Each energy had a search for lower electronic states. rev-vdW-DF2's also tested for a magnet, and the other methods have spin only where it found one. Wavenumbers are with the slab held still, so by the reduced mass the stretch of a bond to one of its atoms is too low, by up to about half where that atom is much the lighter. Reactants and products are each at their lowest found, and apart, from runs that aren't among those timed here. Atoms count as bonded within 1.22 times the sum of their covalent radii plus 0.1 Å, and hollows of different stacking aren't told apart.", "search": "The learned potential PET-MAD began 18 scans and 40 guesses with the bonds half made, and refined the lowest, which it also tried at 24 other places. Another learned potential climbed from 32 copies of the lowest tops. DFT tried 3 of the lowest paths, and a lower one may exist. Moves between sites and conformers are taken to be faster than the step. One calculator jumped between all these structures, which is the likely cause of any warning on its trajectory's energy.", "known_errors": ["Against 15 barriers of small molecules on Ru, Rh, Ir and NiAl, derived from measurements (three are those of functionals that match molecular beams, one of them RPBE), the mean absolute error was 0.41 eV (46% of the mean size) in rev-vdW-DF2, 0.50 (55%) in r²SCAN+rVV10, 0.35 (39%) in optB88-vdW and 0.16 (18%) in RPBE. On average rev-vdW-DF2 put the 7 from the gas 0.56 eV (77%) too low, the 5 splittings on the surface 0.29 eV (31%) too low and the 3 recombinations 0.28 eV (22%) too high. In rev-vdW-DF2, 29 differences between them of over 0.2 eV (0.87 on average) were 58% off, and 86% had the right sign. So rev-vdW-DF2 missed our pass mark (0.2 eV and 25%, with differences under 50% off and 85% right in sign). RPBE met it. Trends between faces are barely tested. No measured case had a halogen, a precursor or a large ligand, or was on Mo or a silicide.", "A random 162 steps were searched again on PET-MAD alone, about three times as hard and from another seed. In rev-vdW-DF2 its top was over 0.1 eV lower (about 14% of a typical barrier) in 24, and that much higher in 11. Only 10 of the lower ones were converged saddles that lead to the products, and those were at most 0.5 eV lower.", "As a test of the program alone, VASP made r²SCAN+rVV10 single points on the same structures for 1099 steps of smaller fragments without spin. Its barriers differed from our DFT code's by a mean 0.004 eV (0.6% of their mean size), and by at most 0.03."], "outcome": "The top is a saddle that was converged on DFT's forces, with a negative curvature along its mode. DFT relaxations from its two sides gave the structures before and after it. Those could stop at 0.05 eV/Å, so either may be a shelf and no true minimum.", "top_above_the_reactants_eV": {"rev-vdW-DF2": 0.48, "r²SCAN+rVV10": 0.51, "optB88-vdW": 0.55, "RPBE": 0.66, "range": "0.18 eV, 33% of their mean size (0.07 eV without RPBE)"}, "reaction_energy_eV": {"rev-vdW-DF2": -0.39, "r²SCAN+rVV10": -0.44, "optB88-vdW": -0.36, "RPBE": -0.23, "range": "0.21 eV, 59% of their mean size (0.08 eV without RPBE)", "signs": "agree"}, "rates": {"about": "By transition-state theory, at kT/h over the highest in free energy of the top and the two sides, with no tunnelling, diffusion or count of equivalent paths. Where two fragments meet, a constant is per site, and is to be multiplied by both coverages. The adsorbate's atoms vibrate harmonically on a rigid slab, with imaginary modes and those under 50 cm⁻¹ raised to that, which understates the entropy of what is loosely bound.", "°C": [200, 300, 400], "forward": {"rev-vdW-DF2_zero_point_change_to_the_top_eV": -0.14, "rev-vdW-DF2_prefactor_over_the_top_at_300_°C_per_s": "1.9e+12", "log10_rate_constant_per_s": {"rev-vdW-DF2": [8.6, 9.3, 9.7], "r²SCAN+rVV10": [8.2, 9.0, 9.5], "optB88-vdW": [7.9, 8.7, 9.3], "RPBE": [6.6, 7.7, 8.4], "range": [2.0, 1.6, 1.3], "range_without_RPBE": [0.7, 0.6, 0.4]}}, "backward": {"rev-vdW-DF2_zero_point_change_to_the_top_eV": -0.05, "rev-vdW-DF2_prefactor_over_the_top_at_300_°C_per_s": "5.0e+12", "log10_rate_constant_per_s": {"rev-vdW-DF2": [3.9, 5.5, 6.6], "r²SCAN+rVV10": [3.0, 4.7, 5.9], "optB88-vdW": [3.5, 5.1, 6.3], "RPBE": [3.6, 5.2, 6.4], "range": [0.9, 0.8, 0.7], "range_without_RPBE": [0.9, 0.8, 0.7]}}}, "in_rev-vdW-DF2": {"apart": {"CH3CH*": "C to 1 Si and 1 Zr", "CH2CH*": "C to 1 Si and 1 Zr; C to 1 Zr", "H*": "H to 1 Si and 1 Zr"}, "along_the_path": {"before": {"eV_against_the_top_on_the_structures_mesh": -0.37, "parting_C3–H6_Å": 1.13, "bonded": "C to 1 Si and 1 Zr; C to 1 Zr"}, "top": {"eV_against_the_top_on_the_structures_mesh": 0.0, "parting_C3–H6_Å": 1.63, "bonded": "C to 1 Si and 1 Zr; C to 1 Zr; H to 1 Si and 1 Zr"}, "after": {"eV_against_the_top_on_the_structures_mesh": -0.25, "parting_C3–H6_Å": 2.5, "bonded": "C to 1 Si and 1 Zr; C to 1 Zr; H to 1 Si and 1 Zr"}}, "at_the_top": {"bonds_to_the_slab_Å": {"C1–Si(s)": [1.85], "C1–Zr(s)": [2.47], "C3–Zr(s)": [2.66], "H6–Si(s)": [1.75], "H6–Zr(s)": [2.05]}, "own_bonds_Å": {"C1–H2": 1.1, "C1–C3": 1.4, "C3–H4": 1.1, "C3–H5": 1.1}, "bader_charge_e": -1.26, "bader_charges_e": {"C1": -0.91, "H2": 0.05, "C3": -0.14, "H4": 0.05, "H5": 0.04, "H6": -0.35}, "work_function_eV": {"clean": 4.95, "with_it": 4.5}, "d_band_centre_of_the_bonded_atoms_when_clean_eV": 1.31, "largest_move_of_a_slab_atom_Å": 0.23, "wavenumbers_cm-1": "668i 125 283 307 357 448 538 725 903 997 1086 1210 1254 1317 1443 2958 2997 3059", "structure_Å": "C1 0.00 0.00 0.85; H2 -0.67 -0.80 1.19; C3 -0.14 1.26 1.46; H4 -0.79 1.36 2.33; H5 0.71 1.96 1.42; H6 -0.94 2.39 0.62; Zr(s) -1.20 1.14 -0.98; Si(s) 1.13 -0.44 -0.54; Si(s) -1.78 3.80 0.02"}}, "run_times": ["a search for a fragment's poses with the learned potential PET-MAD (60 atoms): 182 s on 16 vCPUs (Intel Xeon).", "a search for a step's saddles with the learned potential PET-MAD (60 atoms): 630 s on 16 vCPUs (AMD EPYC).", "rev-vdW-DF2 search for a saddle and its ends in our DFT code, with the learned potential PET-MAD choosing the steps, 2 runs (60 atoms): 210 to 375 s each on 16 vCPUs (AMD EPYC).", "rev-vdW-DF2 relaxation of a slab in our DFT code (54 atoms): 18 s on 16 vCPUs (AMD EPYC).", "rev-vdW-DF2 single point on a slab in our DFT code, with a search for lower electronic states, 3 runs (54 to 60 atoms): 11 to 165 s each on 16 vCPUs (AMD EPYC).", "r²SCAN+rVV10 single point on a slab in our DFT code, with a search for lower electronic states, 2 runs (54 to 60 atoms): 83 to 105 s each on 16 vCPUs (AMD EPYC, Intel Xeon).", "optB88-vdW single point on a slab in our DFT code, with a search for lower electronic states, 2 runs (54 to 60 atoms): 50 to 66 s each on 16 vCPUs (Intel Xeon).", "RPBE single point on a slab in our DFT code, with a search for lower electronic states, 2 runs (54 to 60 atoms): 16 to 20 s each on 16 vCPUs (AMD EPYC).", "searches for saddles and their ends with a learned potential, and not DFT (60 atoms): 25 s on one shared H100.", "rev-vdW-DF2 force constants of an adsorbate by finite differences in our DFT code (60 atoms): 476 s on 16 vCPUs (Intel Xeon)."]}